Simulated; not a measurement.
{"material": "TeO₂ on HfS₃", "family": "stacked monolayers of unlike semiconductors", "design": {"first": "HfS3", "second": "TeO2"}, "what": "The band offsets of one monolayer on another. The barrier for an electron is the second sheet's conduction edge less the first's, and for a hole the first's valence edge less the second's. Where a sheet's two faces are of different elements, the one named last faces the other sheet. A polar sheet's free structure may be given either way up. No sheet's stability was tested. Structures are Cartesian, in Å.", "method": "Each free sheet is relaxed in r²SCAN+rVV10 within its structure type, after a rough relaxation in PBEsol. Its band edges against the vacuum are HSE06's, with r²SCAN's shift by spin–orbit coupling. A slightly strained common cell, relaxed in r²SCAN+rVV10, adds the dipole that joining makes. It stands for a twisted or incommensurate stack, on which the spacing and binding depend. The sheets' mixing of states and screening of each other are left out, as are excitons, and an alloy is one ordered cell. All is in VASP, without spin polarisation.", "check_against_measurements": {"summary": "No barrier for electrons was scored against a measurement in this family. Five between dichalcogenides of Mo, W or Pt were missed by 0.07 eV on average (Baranowski 2017, Li 2021, Catanzaro 2023, Zhao 2024, Zhang 2025). The one that was found for another sheet, from MoS₂ into BN, is converted from two measurements for holes that disagree (Xing 2020, Huberich 2026), and the calculation is 1.3 eV under their mean. The barrier for holes failed its check, mostly through doubtful measurements that it missed by up to 2.8 eV, as from WSe₂ into SnS₂ (Zribi 2019). It was 0.4 to 0.5 eV too small into BN from three dichalcogenides (Ulstrup 2019, Sushko 2020, Magorrian 2022), and 0.4 too large from MoSe₂ into PbI₂ (Xiao 2020). From WS₂ into GaS it is 0.97 eV, against 0.58 for stoichiometric GaS and 0.92 for a sulphur-poor film (Lu 2021). The least change below is a guess from those misses. No binding energy was checked.", "properties": {"barrier for electrons": {"bar": "unchecked", "least_change_taken_as_resolved": "0.6 eV"}}, "failed": {"barrier for holes": "an error in a change of 1.12 eV, against a bar of 0.35 and 1.07 for predicting no change, mostly through three doubtful measurements among nine"}}, "caution": "Some of these results are doubtful; see the notes after them.", "first": {"name": "HfS3", "formula": "HfS3", "structure_type": "chains of trigonal prisms, like ZrSe₃", "edges_against_the_facing_vacuum_eV": {"r2SCAN": {"valence": -6.212, "conduction": -4.74}, "HSE06": {"valence": -6.55, "conduction": -4.603}, "HSE06_with_spin_orbit_shift": {"valence": -6.542, "conduction": -4.604}}, "edges_in_this_cell's_zone": ["0.25 Å⁻¹ from Γ", "Γ"], "gap_eV": 1.937, "least_direct_gap_eV": 1.941, "vacuum_rise_from_far_to_facing_side_eV": 0.0, "before_relaxing": {"symbols": ["Hf", "Hf", "S", "S", "S", "S", "S", "S"], "cell": [[3.627681, 0.0, 0.0], [0.0, 5.182528, 0.0], [0.0, 0.0, 19.890601]], "positions": [[2.720761, 0.718521, 11.319666], [0.90692, 3.279243, 8.570935], [0.90692, 4.841576, 12.849191], [0.90692, 0.702165, 9.474437], [2.720761, 3.295599, 10.416165], [0.90692, 1.742153, 12.890601], [2.720761, 2.255611, 7.0], [2.720761, 4.338716, 7.041411]]}, "relaxed": {"symbols": ["Hf", "Hf", "S", "S", "S", "S", "S", "S"], "cell": [[3.589597, 0.0, 0.0], [0.0, 5.108571, 0.0], [0.0, 0.0, 19.871308]], "positions": [[2.692198, 0.693097, 11.312253], [0.897399, 3.247617, 8.559054], [0.897399, 4.76112, 12.862485], [0.897399, 0.693672, 9.459936], [2.692198, 3.247043, 10.411372], [0.897399, 1.72512, 12.871308], [2.692198, 2.215595, 7.0], [2.692198, 4.288166, 7.008822]]}}, "second": {"name": "TeO2", "formula": "TeO2", "structure_type": "as in tellurite", "edges_against_the_facing_vacuum_eV": {"r2SCAN": {"valence": -6.157, "conduction": -3.107}, "HSE06": {"valence": -6.6, "conduction": -2.851}, "HSE06_with_spin_orbit_shift": {"valence": -6.601, "conduction": -2.936}}, "edges_in_this_cell's_zone": ["Γ", "Γ"], "gap_eV": 3.665, "least_direct_gap_eV": 3.665, "vacuum_rise_from_far_to_facing_side_eV": -0.0, "before_relaxing": {"symbols": ["Te", "Te", "O", "O", "O", "O", "O", "O", "Te", "Te", "O", "O"], "cell": [[5.464, 0.0, 0.0], [0.0, 5.607, 0.0], [0.0, 0.0, 18.18818]], "positions": [[5.324668, 4.923507, 10.516627], [0.139332, 0.683493, 7.671553], [4.715432, 4.608954, 8.769145], [4.250992, 3.285702, 11.18818], [0.748568, 0.998046, 9.419035], [3.945008, 0.482202, 11.18818], [1.518992, 5.124798, 7.0], [1.213008, 2.321298, 7.0], [2.871332, 2.120007, 10.516627], [2.592668, 3.486993, 7.671553], [1.983432, 3.801546, 9.419035], [3.480568, 1.805454, 8.769145]]}, "relaxed": {"symbols": ["Te", "Te", "O", "O", "O", "O", "O", "O", "Te", "Te", "O", "O"], "cell": [[5.192909, 0.0, 0.0], [0.0, 5.571095, 0.0], [0.0, 0.0, 17.974703]], "positions": [[5.083525, 4.874988, 10.424034], [0.109384, 0.696107, 7.550669], [4.474066, 4.613458, 8.643875], [4.180796, 3.175455, 10.974703], [0.718843, 0.957636, 9.330829], [3.608567, 0.389907, 10.974703], [1.584341, 5.181187, 7.0], [1.012113, 2.39564, 7.0], [2.705839, 2.08944, 10.424034], [2.48707, 3.481654, 7.550669], [1.877612, 3.743184, 9.330829], [3.315297, 1.827911, 8.643875]]}}, "alignment": "type I, with both carriers lowest in HfS₃", "barriers_from_first_into_second_eV": {"electron": 1.688, "hole": 0.04}, "stack": {"principal_strains": [[0.0148, 0.0109], [-0.0105, -0.0142]], "spacing_A": 3.114, "rigid_binding_meV_per_A2": 15.75, "rise_of_second_sheet_by_the_dipole_eV": 0.019, "before_relaxing": {"symbols": ["Hf", "Hf", "S", "S", "S", "S", "S", "S", "Hf", "Hf", "S", "S", "S", "S", "S", "S", "Hf", "Hf", "S", "S", "S", "S", "S", "S", "Hf", "Hf", "S", "S", "S", "S", "S", "S", "Hf", "Hf", "S", "S", "S", "S", "S", "S", "Hf", "Hf", "S", "S", "S", "S", "S", "S", "Hf", "Hf", "S", "S", "S", "S", "S", "S", "Hf", "Hf", "S", "S", "S", "S", "S", "S", "Hf", "Hf", "S", "S", "S", "S", "S", "S", "Te", "Te", "O", "O", "O", "O", "O", "O", "Te", "Te", "O", "O", "Te", "Te", "O", "O", "O", "O", "O", "O", "Te", "Te", "O", "O", "Te", "Te", "O", "O", "O", "O", "O", "O", "Te", "Te", "O", "O", "Te", "Te", "O", "O", "O", "O", "O", "O", "Te", "Te", "O", "O", "Te", "Te", "O", "O", "O", "O", "O", "O", "Te", "Te", "O", "O", "Te", "Te", "O", "O", "O", "O", "O", "O", "Te", "Te", "O", "O"], "cell": [[10.986892, 0.0, 0.0], [-0.02977, 15.410317, 0.0], [0.0, 0.0, 26.897011]], "positions": [[4.608938, 10.897366, 11.312253], [7.659423, 11.753416, 8.559054], [9.107096, 11.24613, 12.862485], [5.216563, 12.609431, 9.459936], [7.051799, 10.041351, 10.411372], [6.203148, 12.263717, 12.871308], [6.065214, 10.387065, 7.0], [8.047638, 9.692394, 7.008822], [9.495309, 9.185108, 11.312253], [1.558902, 10.041159, 8.559054], [3.006575, 9.533873, 12.862485], [10.102934, 10.897173, 9.459936], [0.951278, 8.329093, 10.411372], [0.102627, 10.551459, 12.871308], [10.951585, 8.674807, 7.0], [1.947117, 7.980136, 7.008822], [3.394788, 7.472851, 11.312253], [6.445273, 8.328901, 8.559054], [7.892946, 7.821615, 12.862485], [4.002413, 9.184916, 9.459936], [5.837649, 6.616836, 10.411372], [4.988998, 8.839202, 12.871308], [4.851064, 6.96255, 7.0], [6.833488, 6.267879, 7.008822], [8.281159, 5.760593, 11.312253], [0.344752, 6.616644, 8.559054], [1.792424, 6.109358, 12.862485], [8.888784, 7.472658, 9.459936], [10.72402, 4.904578, 10.411372], [9.875369, 7.126944, 12.871308], [9.737435, 5.250292, 7.0], [0.732967, 4.555621, 7.008822], [2.180638, 4.048336, 11.312253], [5.231123, 4.904386, 8.559054], [6.678795, 4.3971, 12.862485], [2.788263, 5.760401, 9.459936], [4.623499, 3.192321, 10.411372], [3.774848, 5.414687, 12.871308], [3.636914, 3.538035, 7.0], [5.619338, 2.843364, 7.008822], [7.067009, 2.336078, 11.312253], [10.117494, 3.192129, 8.559054], [0.578274, 2.684843, 12.862485], [7.674634, 4.048144, 9.459936], [9.50987, 1.480063, 10.411372], [8.661219, 3.70243, 12.871308], [8.523285, 1.825777, 7.0], [10.505708, 1.131107, 7.008822], [0.966488, 0.623821, 11.312253], [4.016973, 1.479871, 8.559054], [5.464645, 0.972585, 12.862485], [1.574113, 2.335886, 9.459936], [3.379578, 15.178123, 10.411372], [2.560698, 1.990172, 12.871308], [2.422764, 0.11352, 7.0], [4.375417, 14.829166, 7.008822], [5.823088, 14.321881, 11.312253], [8.873573, 15.177931, 8.559054], [10.321246, 14.670645, 12.862485], [6.460484, 0.623629, 9.459936], [8.265949, 13.465866, 10.411372], [7.447069, 0.277915, 12.871308], [7.279365, 13.81158, 7.0], [9.261788, 13.116909, 7.008822], [10.709459, 12.609623, 11.312253], [2.773052, 13.465674, 8.559054], [4.220725, 12.958388, 12.862485], [0.330192, 14.321688, 9.459936], [2.165428, 11.753608, 10.411372], [1.316777, 13.975974, 12.871308], [1.178843, 12.099322, 7.0], [3.161267, 11.404651, 7.008822], [5.106909, 5.414974, 16.472977], [0.976767, 10.335343, 19.346342], [4.847859, 6.017845, 18.253136], [3.429338, 6.307944, 15.922308], [1.235815, 9.732473, 17.566182], [0.681521, 6.873987, 15.922308], [5.402153, 8.876331, 19.897011], [2.654337, 9.442373, 19.897011], [2.355642, 7.766957, 16.472977], [3.728033, 7.983361, 19.346342], [3.984753, 8.58623, 17.566182], [2.098922, 7.164087, 18.253136], [10.600355, 5.414974, 16.472977], [6.470213, 10.335343, 19.346342], [10.341305, 6.017845, 18.253136], [8.922785, 6.307944, 15.922308], [6.729261, 9.732473, 17.566182], [6.174967, 6.873987, 15.922308], [10.895599, 8.876331, 19.897011], [8.147783, 9.442373, 19.897011], [7.849088, 7.766957, 16.472977], [9.221479, 7.983361, 19.346342], [9.478199, 8.58623, 17.566182], [7.592368, 7.164087, 18.253136], [5.116832, 0.278202, 16.472977], [0.98669, 5.198571, 19.346342], [4.857783, 0.881072, 18.253136], [3.439262, 1.171172, 15.922308], [1.245739, 4.5957, 17.566182], [0.691445, 1.737215, 15.922308], [5.412077, 3.739559, 19.897011], [2.664261, 4.305601, 19.897011], [2.365565, 2.630184, 16.472977], [3.737957, 2.846588, 19.346342], [3.994677, 3.449458, 17.566182], [2.108846, 2.027315, 18.253136], [10.610278, 0.278202, 16.472977], [6.480136, 5.198571, 19.346342], [10.351229, 0.881072, 18.253136], [8.932708, 1.171172, 15.922308], [6.739185, 4.5957, 17.566182], [6.184891, 1.737215, 15.922308], [10.905523, 3.739559, 19.897011], [8.157707, 4.305601, 19.897011], [7.859011, 2.630184, 16.472977], [9.231403, 2.846588, 19.346342], [9.488123, 3.449458, 17.566182], [7.602292, 2.027315, 18.253136], [5.096985, 10.551746, 16.472977], [0.966843, 15.472116, 19.346342], [4.837936, 11.154617, 18.253136], [3.419415, 11.444717, 15.922308], [1.225892, 14.869245, 17.566182], [0.671598, 12.01076, 15.922308], [5.39223, 14.013104, 19.897011], [2.644414, 14.579146, 19.897011], [2.345718, 12.903729, 16.472977], [3.71811, 13.120133, 19.346342], [3.97483, 13.723003, 17.566182], [2.088999, 12.30086, 18.253136], [10.590431, 10.551746, 16.472977], [6.460289, 15.472116, 19.346342], [10.331382, 11.154617, 18.253136], [8.912861, 11.444717, 15.922308], [6.719338, 14.869245, 17.566182], [6.165044, 12.01076, 15.922308], [10.885676, 14.013104, 19.897011], [8.13786, 14.579146, 19.897011], [7.839164, 12.903729, 16.472977], [9.211556, 13.120133, 19.346342], [9.468276, 13.723003, 17.566182], [7.582445, 12.30086, 18.253136]]}, "relaxed": {"symbols": ["Hf", "Hf", "S", "S", "S", "S", "S", "S", "Hf", "Hf", "S", "S", "S", "S", "S", "S", "Hf", "Hf", "S", "S", "S", "S", "S", "S", "Hf", "Hf", "S", "S", "S", "S", "S", "S", "Hf", "Hf", "S", "S", "S", "S", "S", "S", "Hf", "Hf", "S", "S", "S", "S", "S", "S", "Hf", "Hf", "S", "S", "S", "S", "S", "S", "Hf", "Hf", "S", "S", "S", "S", "S", "S", "Hf", "Hf", "S", "S", "S", "S", "S", "S", "Te", "Te", "O", "O", "O", "O", "O", "O", "Te", "Te", "O", "O", "Te", "Te", "O", "O", "O", "O", "O", "O", "Te", "Te", "O", "O", "Te", "Te", "O", "O", "O", "O", "O", "O", "Te", "Te", "O", "O", "Te", "Te", "O", "O", "O", "O", "O", "O", "Te", "Te", "O", "O", "Te", "Te", "O", "O", "O", "O", "O", "O", "Te", "Te", "O", "O", "Te", "Te", "O", "O", "O", "O", "O", "O", "Te", "Te", "O", "O"], "cell": [[10.986892, 0.0, 0.0], [-0.02977, 15.410317, 0.0], [0.0, 0.0, 26.92965]], "positions": [[4.602907, 10.90156, 11.280138], [7.659815, 11.753018, 8.548279], [9.118181, 11.244681, 12.780305], [5.210194, 12.608639, 9.435499], [7.050733, 10.041137, 10.385744], [6.198167, 12.263616, 12.790043], [6.079266, 10.382281, 7.001894], [8.034824, 9.695866, 7.008664], [9.497458, 9.183162, 11.267839], [1.562053, 10.039859, 8.547715], [3.014054, 9.531049, 12.82208], [10.111178, 10.896978, 9.434089], [0.951392, 8.327401, 10.385699], [0.083804, 10.546546, 12.826697], [10.966428, 8.672099, 7.001756], [1.933764, 7.98166, 7.006782], [3.395178, 7.469066, 11.279609], [6.445913, 8.328853, 8.549458], [7.91319, 7.816887, 12.821827], [4.003227, 9.184622, 9.444949], [5.838307, 6.61628, 10.389024], [4.970892, 8.841721, 12.836852], [4.86251, 6.963844, 7.003528], [6.817068, 6.272321, 7.00813], [8.282552, 5.760915, 11.283703], [0.345941, 6.616106, 8.548051], [1.818402, 6.105324, 12.824079], [8.885275, 7.467045, 9.438529], [10.721434, 4.9062, 10.388572], [9.869112, 7.134078, 12.816558], [9.752913, 5.250074, 7.002187], [0.718489, 4.555701, 7.008242], [2.178225, 4.051645, 11.269872], [5.232061, 4.904181, 8.5484], [6.693274, 4.39212, 12.833757], [2.786746, 5.762125, 9.434144], [4.6269, 3.192122, 10.386994], [3.766553, 5.405018, 12.807275], [3.651121, 3.536111, 7.002786], [5.604884, 2.844171, 7.006843], [7.064156, 2.331973, 11.284167], [10.118823, 3.191588, 8.548657], [0.586561, 2.695944, 12.800847], [7.676675, 4.047536, 9.443213], [9.507674, 1.480831, 10.389429], [8.648435, 3.702628, 12.839941], [8.539127, 1.822857, 7.001407], [10.493355, 1.129553, 7.010481], [0.96345, 0.631507, 11.277699], [4.018103, 1.479703, 8.548502], [5.466046, 0.963363, 12.806902], [1.575501, 2.334885, 9.434901], [3.376294, 15.178606, 10.38672], [2.540012, 2.002584, 12.819494], [2.436457, 0.112492, 7.0], [4.361361, 14.832476, 7.009207], [5.818599, 14.322716, 11.271413], [8.872869, 15.17783, 8.549882], [10.333517, 14.668622, 12.825137], [6.461853, 0.627027, 9.438252], [8.264549, 13.464675, 10.386191], [7.422064, 0.277887, 12.833598], [7.290171, 13.808668, 7.003907], [9.245632, 13.123316, 7.007884], [10.7128, 12.607074, 11.276125], [2.772462, 13.46665, 8.548207], [4.247057, 12.962153, 12.835799], [0.327512, 14.323264, 9.444041], [2.164788, 11.753539, 10.388954], [1.304816, 13.984828, 12.828095], [1.191106, 12.094885, 7.003765], [3.148871, 11.410913, 7.008171], [5.097687, 5.393642, 16.47676], [0.986149, 10.355987, 19.371166], [4.833375, 6.01666, 18.257032], [3.404384, 6.299927, 15.928374], [1.255136, 9.733079, 17.590761], [0.650067, 6.904493, 15.941635], [5.42214, 8.859361, 19.92965], [2.675185, 9.456211, 19.927736], [2.345612, 7.795134, 16.481931], [3.733159, 7.963146, 19.370548], [4.002152, 8.589127, 17.59107], [2.083707, 7.167705, 18.261071], [10.5915, 5.393166, 16.477992], [6.477478, 10.354186, 19.371924], [10.324515, 6.010579, 18.258942], [8.892662, 6.283717, 15.926794], [6.743378, 9.731703, 17.592642], [6.151977, 6.890876, 15.918941], [10.915932, 8.861186, 19.929177], [8.167925, 9.45716, 19.927921], [7.840342, 7.786817, 16.479842], [9.226826, 7.964365, 19.370828], [9.497043, 8.585062, 17.593107], [7.574356, 7.163271, 18.259844], [5.112841, 0.253653, 16.479904], [0.994622, 5.216976, 19.362852], [4.848832, 0.878387, 18.260564], [3.418512, 1.14221, 15.942664], [1.26052, 4.59466, 17.582126], [0.677479, 1.74318, 15.929504], [5.433683, 3.721959, 19.923596], [2.68748, 4.324056, 19.921115], [2.365009, 2.647115, 16.481739], [3.74362, 2.826831, 19.370577], [4.011705, 3.445898, 17.589577], [2.090027, 2.032423, 18.262216], [10.601843, 0.251777, 16.486171], [6.488456, 5.218476, 19.364072], [10.336535, 0.881452, 18.264354], [8.915182, 1.157361, 15.927221], [6.753637, 4.595679, 17.584618], [6.165634, 1.758704, 15.930456], [10.928405, 3.722014, 19.924147], [8.180147, 4.32398, 19.921438], [7.857512, 2.65437, 16.47976], [9.237241, 2.826443, 19.369291], [9.508453, 3.449385, 17.588932], [7.589422, 2.03041, 18.259934], [5.086908, 10.526313, 16.490308], [1.005035, 0.081778, 19.370343], [4.81902, 11.149021, 18.269018], [3.396841, 11.422433, 15.926735], [1.24106, 14.86918, 17.591832], [0.646611, 12.032275, 15.925365], [5.414557, 13.995894, 19.925286], [2.667003, 14.597356, 19.925255], [2.34105, 12.925248, 16.474707], [3.723325, 13.102132, 19.366472], [3.99464, 13.724727, 17.58788], [2.074078, 12.303844, 18.25559], [10.585298, 10.52782, 16.487075], [6.498543, 0.081877, 19.367183], [10.323308, 11.153246, 18.266721], [8.889142, 11.421293, 15.950495], [6.737903, 14.868743, 17.58688], [6.138012, 12.033788, 15.953803], [10.907611, 13.995144, 19.926364], [8.160795, 14.597378, 19.925391], [7.834302, 12.927414, 16.483844], [9.216067, 13.101302, 19.371565], [9.484356, 13.723812, 17.590866], [7.565445, 12.308907, 18.264642]]}}, "notes_on_the_results": {"warnings": ["One barrier is too near zero for this method to settle the type of alignment."]}, "run_times": ["r²SCAN+rVV10 relaxation of a free sheet in VASP, on 9×6 k-points (8 atoms): 1,474 s on 16 vCPUs (AMD EPYC).", "r²SCAN and HSE06 bands of a free sheet in VASP, on 14×10 k-points (8 atoms): 429 s on 60 vCPUs (Intel Xeon).", "r²SCAN bands of a free sheet with spin–orbit coupling in VASP, on 14×10 k-points (8 atoms): 334 s on 60 vCPUs (AMD EPYC).", "r²SCAN+rVV10 relaxation of a free sheet in VASP, on 6×6 k-points (12 atoms): 1,991 s on 16 vCPUs (AMD EPYC).", "r²SCAN and HSE06 bands of a free sheet in VASP, on 10×8 k-points (12 atoms): 600 s on 60 vCPUs (AMD EPYC).", "r²SCAN bands of a free sheet with spin–orbit coupling in VASP, on 10×8 k-points (12 atoms): 339 s on 60 vCPUs (AMD EPYC).", "r²SCAN+rVV10 search for the stack's spacing in VASP, on 2×2 k-points (144 atoms): 3,225 s on 60 vCPUs (AMD EPYC).", "r²SCAN+rVV10 relaxation of the stack in VASP, on 2×2 k-points, 3 runs (144 atoms): 1,776 to 5,188 s each on 60 vCPUs (AMD EPYC).", "r²SCAN+rVV10 energy and dipole of the stack in VASP, on 2×2 k-points (144 atoms): 2,720 s on 60 vCPUs (AMD EPYC).", "r²SCAN+rVV10 energy and dipole of the stack's lower sheet in VASP, on 2×2 k-points (72 atoms): 841 s on 60 vCPUs (Intel Xeon).", "r²SCAN+rVV10 energy and dipole of the stack's upper sheet in VASP, on 2×2 k-points (72 atoms): 454 s on 60 vCPUs (Intel Xeon)."]}